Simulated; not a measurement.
{"formula": "Ce(SO4)(OH)", "space_group": "P2_1/c", "property": "Bader charges", "method": {"name": "r²SCAN+U (U = 1 eV on Ce), with Bader's analysis of the density", "program": "our DFT code", "known_error": "In our tests on over 100 crystals, our DFT code's and VASP's mean charges of an element differed by 0.01 e in the median, and by about 0.3 e at most, in perchlorates, where our DFT code's match a calculation with all the electrons."}, "notes": ["Sites are numbered by element in the order of the structure's list, and are given only where an element's atoms differ by 0.05 e or more.", "A Bader charge is not an oxidation state: in a salt it's usually smaller, and in an alloy it also counts how the atoms share the space.", "Our own script averages the atoms' charges, and gives any maximum of the density on a bond between two like atoms of a non-metal or metalloid to those atoms.", "The remaining notes are on the crystal's structure and ground state.", "In our tests on UO₂, CeO₂ and CeF₃, the gap in r²SCAN+U was about 1 to 3 eV too narrow (against the measured gaps in Chen and Kaltsoyannis, J. Phys. Chem. C 126, 11426, 2022; Lukens et al., Chemical Science, 2023; and Itoh et al., Journal of Luminescence, 2009).", "r²SCAN+U can choose the wrong magnetic order, or give one to a crystal that really has none."], "caution": "The crystal's structure or ground state is in some doubt; see the notes after the results.", "values": {"mean_charges_e": {"Ce": 2.32, "H": 0.59, "S": 4.11, "O": -1.4}, "charges_of_unlike_sites_e": {"O1": -1.43, "O2": -1.43, "O3": -1.29, "O4": -1.43, "O5": -1.44}, "mean_basin_volumes_Å3": {"Ce": 17.2, "H": 2.4, "S": 3.4, "O": 14.3}}, "structure": {"cell": {"a": 4.541, "b": 12.606, "c": 7.099, "beta": 111.41}, "sites": [["Ce", "4e", 0.1612, 0.0672, 0.3045], ["H", "4e", 0.2063, 0.6544, 0.9681], ["S", "4e", 0.4024, 0.144, 0.885], ["O", "4e", 0.1993, 0.0684, 0.9478], ["O", "4e", 0.2249, 0.2429, 0.8147], ["O", "4e", 0.2328, 0.5866, 0.0373], ["O", "4e", 0.3072, 0.6652, 0.4422], ["O", "4e", 0.4691, 0.0949, 0.7157]], "relaxed_in": "r²SCAN+U (U = 1 eV on Ce)", "starting_structure": "a measured one from the Crystallography Open Database"}, "ground_state": {"method": "r²SCAN+U", "program": "our DFT code", "energy_above_hull_meV_per_atom": 0, "magnetic_order": "ferromagnetic", "kind_of_order_is_decided_in_this_method": false}, "notes_on_the_results": {"notes": ["The remaining notes are on the crystal's structure and ground state.", "The magnetic order is undecided, since the lowest states are too close to rank with confidence."]}, "run_times": {"this_property": ["Our DFT code, r²SCAN+U single point with Bader charges (32 atoms, 96 k-points, spin-polarised): 3.0 min on 16 vCPUs (AMD EPYC)."]}}